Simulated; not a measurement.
{"formula": "Zr2IrAu", "space_group": "P4/mmm", "property": "plasma frequency and Fermi velocity", "method": {"name": "r²SCAN", "program": "The DFT code and BoltzTraP2 26.3.1", "known_error": "In our tests on 28 metals, its plasma frequencies missed the measured ones by 13% in the median and were mostly too high, most of all in the magnets Fe and FeSn, at 1.7 and 2.6 times the measured."}, "notes": ["BoltzTraP2 interpolated the bands from 1150 irreducible k-points. The sums over the Fermi surface are at 300 K, without spin–orbit coupling. The plasma frequency is Drude's, unscreened. All electrons are taken to have one mean free path λ, which isn't calculated. Correlations that make electrons heavier are left out.", "These are the figures of the magnetic order that is given, and can change much with that order.", "The remaining notes are on the crystal's structure and ground state.", "The crystal lies 101 meV per atom above another structure of this formula, one from Alexandria in space group Amm2."], "caution": "The crystal's structure or ground state is in some doubt; see the notes after the results.", "structure": {"cell": {"a": 3.098, "c": 7.759}, "sites": [["Zr", "2g", 0, 0, 0.2334], ["Ir", "1c", 0.5, 0.5, 0], ["Au", "1d", 0.5, 0.5, 0.5]], "relaxed_in": "r²SCAN", "starting_structure": "a calculated one from the Alexandria database"}, "values": {"plasma_frequency_eV": 5.02, "rms_fermi_velocity_1e5_m_per_s": 4.59, "resistivity_times_mean_free_path_1e-16_ohm_m2": 9.6, "lowest_plasma_frequency_eV": 3.15, "highest_plasma_frequency_eV": 5.73, "resistivity_times_mean_free_path_along_best_axis_1e-16_ohm_m2": 7.38, "resistivity_times_mean_free_path_along_worst_axis_1e-16_ohm_m2": 24.2, "spin_polarisation_of_current_percent": 3}, "ground_state": {"method": "r²SCAN", "program": "dft", "energy_above_hull_meV_per_atom": 101, "magnetic_order": "ferromagnetic", "kind_of_order_is_decided_in_this_method": false}, "notes_on_the_results": {"notes": ["The plasma frequency is 5.73 eV in the ab plane and 3.15 along c, with a root mean square of 5.02.", "The resistivity times λ is 7.38 × 10⁻¹⁶ Ω m² in the ab plane and 24.2 along c, with a harmonic mean of 9.60.", "The mean plasma frequency is 3.61 eV for the majority spin and 3.49 eV for the minority spin, which add in squares. In these sums the two spins have 0.44 and 0.41 states per eV and atom, with root-mean-square velocities of 4.58 and 4.59 × 10⁵ m/s. With one relaxation time, the current's spin polarisation is 3%, in favour of the majority spin.", "The remaining notes are on the crystal's structure and ground state.", "The crystal's relaxation began in space group Pmmm with 4 atoms in the primitive cell, and ended within 0.03 Å of the higher symmetry of space group P4/mmm.", "The magnetic order is undecided, since the lowest states are too close to rank with confidence. DFT often gives a metal weak moments that the real one lacks, so this one's may not be real."]}, "run_times": {"this_property": ["r²SCAN single point with band energies, 6 runs (4 atoms, 2,700 k-points, spin-polarised): from 8 s (bands at 180 k-points) to 31 s (bands at 575 k-points) on 16 vCPUs, summing to 2.4 min.", "BoltzTraP2, band interpolation and Boltzmann transport, 3 runs (4 atoms, 9 bands): from 8 s (180 irreducible k-points) to 14 s (1,150 irreducible k-points) on 4 vCPUs (AMD EPYC), summing to 36 s.", "Together these used 40 vCPU-minutes."]}}